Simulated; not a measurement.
{"formula": "Y2NiRu", "space_group": "Amm2", "property": "relaxed structure and formation energy", "method": {"name": "r²SCAN", "program": "dft", "known_error": "On alloys and other crystals with few anions or none in our tests, it missed measured formation enthalpies by 0.05 eV per atom and volumes by 1.5% on average. Its competing phases and elements may have used any of our builds. Put on one zero, their energies agreed within 0.13 meV per atom in nine of ten, but about one magnetic run in fifty ended in another state."}, "notes": ["A learned potential took the relaxation's first steps, and DFT finished it. No distortion of lower symmetry was looked for, except any that an order of spins or orbitals brings, so the crystal may be unstable against one.", "The hull is built from a list of measured and predicted phases of these elements, in the same method. Most of those were relaxed by a learned potential and then loosely by DFT, which in a few left the potential's cell as it was.", "In our tests the cohesive energies of 22 transition metals missed by 0.4 eV per atom on average, and a compound carries its elements' errors in proportion.", "The states at the Fermi level are averaged over about 0.1 eV.", "A label such as Y1 counts that element's sites, in the structure's order.", "The formation energy is relative to hcp Y (ferromagnetic in r²SCAN, unlike the real metal; the moments lower that metal by about 40 meV per Y atom), ferromagnetic fcc Ni and hcp Ru."], "caution": "Some of these results are doubtful; see the notes after them.", "values": {"formation_energy_eV_per_atom": -0.322, "energy_above_hull_meV_per_atom": 31, "cohesive_energy_eV_per_atom": 5.12, "band_gap_eV": 0.0, "states_at_fermi_level_per_eV_per_atom": 0.59, "unenhanced_sommerfeld_coefficient_mJ_per_K2_per_mol_of_atoms": 1.39, "density_g_per_cm3": 6.69, "volume_Å3_per_atom": 20.95, "magnetic_order": "none", "dimensions_of_bonding": 3, "is_polar": true, "nearest_neighbours_Å": {"Ni–Ru": 2.4, "Y–Ru": 2.95}, "neighbours": {"Y1": "4 Ru at 2.96 Å, 3 Ni (2 at 2.98 and 1 at 3.01 Å) and 6 Y (4 at 3.59 and 2 at 3.60 Å)", "Y2": "3 Ru (2 at 2.95 and 1 at 3.05 Å), 4 Ni at 2.95 Å and 6 Y (4 at 3.59 and 2 at 3.60 Å)", "Ni": "2 Ru at 2.40 Å (112° apart) and 7 Y (4 at 2.95, 2 at 2.98 and 1 at 3.01 Å)", "Ru": "2 Ni at 2.40 Å (112° apart) and 7 Y (2 at 2.95, 4 at 2.96 and 1 at 3.05 Å)"}, "shortest_distances_of_other_pairs_Å": {"Ni–Ni": 3.99, "Ru–Ru": 3.99}, "lowest_mixture_of_other_formulas": [{"formula": "YNi", "space_group": "Pnma", "share_of_atoms": 0.429, "formation_energy_eV_per_atom": -0.374, "structure_is_from": "the Materials Project"}, {"formula": "Y3Ru2", "space_group": "I4/mmm", "share_of_atoms": 0.357, "formation_energy_eV_per_atom": -0.331, "structure_is_by_analogy": true}, {"formula": "Y2NiRu3", "space_group": "R-3m", "share_of_atoms": 0.214, "formation_energy_eV_per_atom": -0.343, "structure_is_from": "the Materials Project"}], "energy_above_that_mixture_meV_per_atom": 30}, "structure": {"cell": {"a": 3.988, "b": 4.042, "c": 10.398}, "sites": [["Y", "2a", 0, 0, 0], ["Y", "2b", 0.5, 0, 0.2881], ["Ni", "2a", 0, 0, 0.7107], ["Ru", "2b", 0.5, 0, 0.5818]], "relaxed_in": "r²SCAN", "before_relaxation": {"source": "a calculated one from the Alexandria database", "space_group": "Amm2", "cell": {"a": 4.029, "b": 4.016, "c": 10.471}, "sites": [["Y", "2a", 0, 0, 0], ["Y", "2b", 0.5, 0, 0.2882], ["Ni", "2a", 0, 0, 0.713], ["Ru", "2b", 0.5, 0, 0.5785]]}}, "notes_on_the_results": {"notes": ["The crystal lies 31 meV per atom above another structure of this formula, one from OQMD in space group P4/mmm. That structure has a formation energy of −0.353 eV per atom and 19.4 Å³ per atom, and is listed with 4 atoms in its primitive cell. On its own mesh of k-points, that structure's gap is zero in r²SCAN.", "No lower state came from starting with parallel or opposed spins."]}, "run_times": {"relaxation_and_ground_state": ["The learned potential PET-OMat, first guess at the structure, which DFT may not use (4 atoms): 9 s on 4 vCPUs (Intel Xeon).", "r²SCAN single point, 11 runs: from 10 s (4 atoms, 480 k-points, light settings) to 46 s (8 atoms, 200 k-points, spin-polarised, light settings) on 4 vCPUs (Intel Xeon), summing to 4.0 min.", "r²SCAN single point (8 atoms, 240 k-points, spin-polarised, light settings): 26 s on 16 vCPUs (Intel Xeon).", "r²SCAN relaxation (4 atoms, 480 k-points, 7 steps): 28 s on 4 vCPUs (Intel Xeon).", "r²SCAN relaxation (4 atoms, 2,600 k-points, 5 steps): 11 s on 16 vCPUs (AMD EPYC).", "r²SCAN single point with band energies (4 atoms, 512 k-points, bands at 428 k-points): 29 s on 4 vCPUs (Intel Xeon).", "Together these used 30 vCPU-minutes."]}}